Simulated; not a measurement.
{"formula": "TaP2O7", "space_group": "Pa-3", "property": "refractive index and optical absorption", "method": {"name": "r²SCAN by independent particles, moved to HSE06's gap, without excitons, local fields, phonons or spin–orbit coupling", "program": "dft", "known_error": "We have no test on magnets, and in our tests on 54 other crystals with direct gaps over 1.2 eV, it missed the refractive index measured below the gap by 3% on average."}, "notes": ["Spin–orbit coupling, which is left out, may change the gap and this spectrum.", "The onsets share the error of HSE06's gap. In our one test on a magnet of a 4d or 5d metal HSE06's gap was about 2 eV wider than the measured one, and in 44 magnetic insulators of 3d metals it missed by 0.7 eV on average.", "Coordinates of k are in the reciprocal axes of the conventional cell.", "The remaining notes are on the crystal's structure and ground state.", "The magnetic orders were compared without spin–orbit coupling, which is strong on Ta, and can change which is lowest.", "r²SCAN can choose the wrong magnetic order, or give one to a crystal that really has none."], "caution": "Some of these results are doubtful; see the notes after them.", "structure": {"cell": {"a": 8.355}, "sites": [["Ta", "4a", 0, 0, 0], ["P", "8c", 0.3911, 0.3911, 0.3911], ["O", "4b", 0.5, 0.5, 0.5], ["O", "24d", 0.0568, 0.7203, 0.4174]], "relaxed_in": "r²SCAN", "starting_structure": "a calculated one from the Materials Project"}, "values": {"refractive_index_at_long_wavelengths": 1.89, "electronic_permittivity": 3.57, "refractive_index_at_589_nm": 1.33, "abbe_number": null, "onset_of_direct_absorption_at_1_per_μm_eV": 1.57, "onset_above_band_gap_eV": 0.05, "onset_of_direct_absorption_at_10_per_μm_eV": 1.66, "direct_absorption_at_589_nm_per_μm": 24, "efficiency_of_an_ideal_solar_cell_0.5_μm_thick_by_direct_absorption_percent": 22.2}, "ground_state": {"method": "r²SCAN", "program": "dft", "energy_above_hull_meV_per_atom": 87, "magnetic_order": "ferromagnetic"}, "notes_on_the_results": {"notes": ["Every transition is moved up by 1.14 eV, which makes the least direct gap 1.57 eV, as in HSE06. The band gap in HSE06 is 1.52 eV, and without phonons nothing is absorbed between the two.", "The transition across r²SCAN's least direct gap, at a point near k = (0.46, 0, 0), is weak: its Kane energy 2|p|²/m is 0.14 eV, as a mean over polarisations. Several states lie at each end, and the Kane energy is summed over those at one end. No transition at that point up to 3.0 eV higher has a mean Kane energy of 1 eV. But absorption is strong just above that gap, so the transition across the least direct gap doesn't describe the edge.", "The polarisations' onsets lie close together: their spread, from where one reaches 1 per μm to where all do, is 0.06 eV.", "Up to 9 eV, the mean ε₂, smoothed by 0.1 eV, has peaks of 4.9 at 1.8 eV and 3.4 at 7.1 eV.", "Light of 589 nm lies above the direct gap, so the index there is the real part of a complex one, which we haven't tested and which can change fast with the wavelength. The mean index doesn't rise from 656 nm to 486, where it is 1.78 and 1.25, so it has no Abbe number.", "Sunlight (AM1.5G) offers 28.3 mA/cm² above the band gap of 1.52 eV, of which a film 500 nm thick on a mirror, with no reflection at its front, absorbs 19.8 by direct transitions. With only the radiative loss of a perfect absorber with that gap, a film's efficiency would be 22.2%. That is as uncertain as the absorption near the edge.", "The shift exceeds the gap that it corrects, so the strength of the absorption near the edge is uncertain. Where that absorption is strong, the index is uncertain too, even at long wavelengths. In a magnet one shift for all transitions is crude, and those within an ion's own shell, which colour many such crystals, are missing. Its magnetic order, with its orbitals, has less symmetry than the given structure, and so adds to any difference between polarisations. Domains, or warmth, would average that part out.", "The order of its spins splits polarisations that the given structure makes alike, so the spread of the onsets is unsure, and the birefringence may owe something to that order.", "HSE06 can hold up moments and open a false gap in a compound of a 4d or 5d metal that is really a metal, as many ruthenates and molybdates are.", "The remaining notes are on the crystal's structure and ground state.", "Another structure of this formula, one built by analogy with a form of VP₂O₇, in space group P2_1, lies 15 meV per atom below the crystal.", "A distortion to a lower symmetry strains the crystal by up to 1.3% and shifts atoms by up to 0.03 Å, which is averaged out in the structure that is given.", "Without a U, the gap in r²SCAN of a compound with moments on an open d shell can be several times too narrow."]}, "run_times": {"this_property": ["HSE06 single point with band energies (40 atoms, 3×3×3 k-mesh, bands at 10 k-points, spin-polarised): 3.6 min on 32 vCPUs (Intel Xeon).", "r²SCAN single point with independent-particle optics (40 atoms, 96 k-points, 48-point k-mesh for the optics, 275 bands, k·p interpolation between the k-points, spin-polarised): 2.1 min on 16 vCPUs (Intel Xeon).", "r²SCAN single point with independent-particle optics (40 atoms, 96 k-points, 1 k-point for the optics, 66 empty bands, spin-polarised): 91 s on 16 vCPUs (AMD EPYC).", "Together these used 2.9 vCPU-hours."]}}